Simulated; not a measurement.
{"formula": "BaAl4O7", "space_group": "Pmn2_1", "property": "point defect", "of": {"defect": "interstitial O"}, "method": {"name": "DD-RSH-CAM supercell at one k-point, with the atoms held where r²SCAN left them after a search in PBEsol, and corrected for its size", "program": "VASP 6.6.1, with our DFT code for the band gap and the permittivities, and pydefect 0.10.1 for the correction"}, "notes": ["Charges from +2 to −2 were calculated, in a supercell of 96 atoms whose images lie 10.3 Å apart. There, at one mean-value k-point, away from Γ, VASP relaxed 17 defect structures with PBEsol, and then, with r²SCAN, the best at each charge that the defect held. A relaxation stops, often at its first step in the second functional, once it is predicted to gain under 4 meV more in the first or 8 meV in the second, and that gain is counted. One that runs out of steps may have up to 50 meV left. The size correction (after Kumagai and Oba) uses a static permittivity of 9.0 to 12.8 by axis.", "Each charge's spin was chosen at a k-point that splits degenerate levels, and in PBEsol unless another came close there, so a higher one may be the true one. Only its likeliest places were calculated, so a lower one may have been missed. Only the nearest neighbours are listed, so longer bonds may be left out.", "The remaining notes are on the crystal's structure and ground state.", "The gap in r²SCAN is typically 20 to 30% too narrow, by our tests."], "caution": "Some of these results are doubtful; see the notes after them.", "values": {"host_band_gap_eV": 8.38, "stable_charges": null, "transition_levels": [{"charges": "+2/+1", "above_valence_band_eV": null, "below_conduction_band_eV": null}, {"charges": "+1/0", "above_valence_band_eV": 2.37, "below_conduction_band_eV": 6.01}, {"charges": "0/-2", "above_valence_band_eV": 4.26, "below_conduction_band_eV": 4.12}]}, "structure": {"cell": {"a": 12.823, "b": 5.151, "c": 4.902}, "sites": [["Ba", "2a", 0, 0.1774, 0], ["Al", "4b", 0.1188, 0.6794, 0.4802], ["Al", "4b", 0.2495, 0.1781, 0.4708], ["O", "2a", 0, 0.7966, 0.3668], ["O", "4b", 0.1324, 0.735, 0.8288], ["O", "4b", 0.1365, 0.3515, 0.4076], ["O", "4b", 0.2232, 0.8641, 0.3259]], "relaxed_in": "r²SCAN", "starting_structure": "a calculated one from the Alexandria database"}, "ground_state": {"method": "r²SCAN", "program": "our DFT code", "energy_above_hull_meV_per_atom": 38, "magnetic_order": "none"}, "notes_on_the_results": {"notes": ["VASP then ran DD-RSH-CAM on five of the defect's structures and on the perfect cell, with the atoms held. Those are the states that were stable in r²SCAN or might become so, and the hybrid hasn't tested any other charge. The valence-band top is the perfect cell's highest level, moved by r²SCAN's step from its k-point to the true top, and the gap of 8.4 eV is DD-RSH-CAM's by our DFT code. DD-RSH-CAM's share of exact exchange falls from 100% at short range to 36% at long range, which is the inverse of the crystal's electronic permittivity, and is half way between at 0.4 Å.", "The study in r²SCAN has these doubts. At a charge of +2, but for the move of the valence-band top to HSE06's, holes are bound hardly more deeply than in the perfect crystal, if at all, and may lie on the host. So that charge isn't counted. Whether a charge more positive than +1 is stable isn't known, since that turns on an energy that this method can't give. The hybrid ran only on its structures, so a level beside a charge of +2 isn't settled here either.", "As the Fermi level rises through the gap, the defect's charge seems to go from +2 to +1, then 0, then −2. (+2/+1) isn't settled, and came out 0.69 eV above the valence-band top and 7.69 eV below the conduction-band bottom. (+1/0) lies 2.37 eV above the valence-band top and 6.01 eV below the conduction-band bottom. (0/−2) lies 4.26 eV above the valence-band top and 4.12 eV below the conduction-band bottom. It takes more than one electron at once, but there the charge −1 lies 0.01 eV higher, so near that a negative U isn't shown.", "Counting from the valence-band top, the study from r²SCAN's energies, in HSE06's gap of 6.1 eV, has (+2/+1) at 0.36 eV; (+1/0) at 0.97 eV; (0/−1) at 2.52 eV; (−1/−2) at 2.71 eV. That puts (+2/+1) 5.70 eV, (+1/0) 5.09 eV, (0/−1) 3.54 eV and (−1/−2) 3.35 eV below HSE06's conduction-band bottom. Not all of that study's levels are settled.", "At a charge of −2, it has 4 Al at 1.88 to 2.58 Å and 1 Ba at 2.76 Å, and one O atom has moved 0.9 Å away from it. At a charge of 0, it has 1 O at 1.54 Å. At a charge of +1, with one unpaired electron and 77% of the atoms' spin on one O, it has 1 O at 1.49 Å. At a charge of +2, it has 1 O at 1.50 Å.", "At a charge of +1, DD-RSH-CAM leaves a force of 2.8 eV/Å, net of any in the perfect cell, on an atom, so that state might gain up to some tenths of an eV by relaxing.", "In the study in r²SCAN, the last hole at a charge of +1 is bound hardly more deeply, if at all, than one that traps itself in the perfect crystal, which gains 1.15 eV with its self-interaction avoided. So it may belong or pass to the host, and that charge may not be stable. In our tests on nine oxides of Zn, Cd or main-group metals, DD-RSH-CAM's gap was always wider than the measured one, by 0.7 eV on average. So this gap may be too wide, and levels may lie nearer one edge or both than is given.", "The remaining notes are on the crystal's structure and ground state.", "Another structure of this formula, one built by analogy with a form of SrAl₄O₇, in space group C2/c, lies 21 meV per atom below the crystal."], "on_the_method": {"known_error": "This sort of defect wasn't checked systematically, but donors' levels deeper than 0.1 eV were 0.4 eV from measured ones on average, and anion vacancies' 0.2 eV."}}, "run_times": {"this_property": ["Our DFT code, r²SCAN DFPT permittivity and Born charges with their ground state (24 atoms, 32 k-points, further k-points of its own for the field's response): 19 s on 16 vCPUs (AMD EPYC).", "Our DFT code, RPA@r²SCAN dielectric matrix at one q-point with its ground state (24 atoms, 4 k-points, 1,351 empty bands, 150 eV screening cutoff): 1.8 min on 16 vCPUs (Intel Xeon).", "Our DFT code, DD-RSH-CAM single point (24 atoms, 18 k-points): 69 s on 16 vCPUs (Intel Xeon).", "Our DFT code, r²SCAN single point (24 atoms, 32 k-points): 23 s on 4 vCPUs (AMD EPYC).", "Our DFT code, HSE06 single point (24 atoms, 18 k-points): 61 s on 16 vCPUs (AMD EPYC).", "Our DFT code, r²SCAN single point with band energies (24 atoms, 64 k-points, bands at 4 k-points): 34 s on 4 vCPUs (AMD EPYC).", "Our DFT code, r²SCAN DFPT Γ-point phonons, permittivity and Born charges with their ground state (24 atoms, 32 k-points, further k-points of its own for the field's response): 64 s on 16 vCPUs (AMD EPYC).", "pydefect, finite-size charge corrections, 20 runs: 2 to 4 s each on 4 vCPUs, summing to 55 s.", "Its runs, timed or not, include those on the perfect crystal, and the semilocal search for the defect's structures."]}}